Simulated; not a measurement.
{"formula": "CuInSnS4", "space_group": "Imma", "property": "large polarons", "method": {"name": "r²SCAN, by Fröhlich's model and Feynman's solution of it, from the band masses, the Born charges and the vibrations at Γ", "program": "dft", "known_error": "In our tests on six simple semiconductors and halides, the electrons' coupling lay within 20% of the value that follows from measurements in five (listed by Devreese, arXiv:cond-mat/0004497) and was half of it in CuCl (whose measured phonon we took from memory), and holes, edges of d or f bands and compounds of Pb, Bi or Po weren't tested."}, "notes": ["Spin–orbit coupling is left out. Where an edge is made of the levels of In or Sn, other than s levels, it can change that carrier's mass severalfold, and the other values change with the mass.", "Masses are in electron masses, at the polar phonons' energy from each band edge, and α is the Fröhlich coupling. The model leaves out short-range forces, which can trap a carrier whatever its α.", "Here k is in the reciprocal vectors of the cell that is given.", "The remaining notes are on the crystal's structure and ground state.", "r²SCAN puts Cu's and Ag's filled d levels too high, so such a compound's gap is typically 0.6 to 1.1 eV too narrow, and can close."], "caution": "Some of these results are doubtful; see the notes after them.", "values": {"electron_frohlich_coupling": 0.427, "electron_polaron_binding_meV": 14, "electron_polaron_mass_m_e": 0.29, "hole_frohlich_coupling": null, "hole_polaron_binding_meV": null, "hole_polaron_mass_m_e": null, "mean_longitudinal_polar_phonon_meV": 33}, "structure": {"cell": {"a": 7.462, "b": 7.426, "c": 10.51}, "sites": [["Cu", "4e", 0, 0.25, 0.6164], ["In", "4a", 0, 0, 0], ["Sn", "4c", 0.25, 0.25, 0.25], ["S", "8h", 0, 0.0054, 0.2512], ["S", "8i", 0.2446, 0.25, 0.0065]], "relaxed_in": "r²SCAN", "starting_structure": "a calculated one from the Materials Project"}, "ground_state": {"method": "r²SCAN", "program": "dft", "energy_above_hull_meV_per_atom": 0, "magnetic_order": "none"}, "notes_on_the_results": {"notes": ["ε∞ is 8.92 and ε₀ is 14.1, and 1/ε∞ − 1/ε₀, as a mean over directions, is 0.0413. The longitudinal polar modes that screen most lie between 31 and 40 meV.", "Electrons, at Γ: the conductivity mass is 0.27, and α uses ⟨√m⟩² = 0.25. Summed over the polar modes, α is 0.43, and with a mean phonon of 33 meV the length √(ħ/2mω) is 21.6 Å. The polaron is bound by 14.1 meV, and its mass is 0.29.", "Holes, at a point near k = (0.49, 0, 0): the conductivity mass is 0.99, and α uses ⟨√m⟩² = 1.3. Summed over the polar modes, α is 0.97, and with a mean phonon of 33 meV the length √(ħ/2mω) is 9.6 Å. The polaron is bound by 32.0 meV, and its mass is 1.2. With the band's anisotropy, the coupling is taken to add to the polaron's mass as α = 1.22 would in a round band. By direction and band, the masses run from about 0.43 to 3.7 or more, so one mass stands for them only roughly. None of these numbers for the holes counts as a value, since in r²SCAN another valley at a point near k = (0.24, 0.21, 0.47), or a flat stretch of the band, lies within 0.05 eV of their edge, and the model leaves that out.", "With so narrow a calculated gap, ε∞ and a light band's mass can be far off, and the polarons' values with them."]}, "run_times": {"this_property": ["r²SCAN DFPT Γ-point phonons, permittivity and Born charges with their ground state (14 atoms, 72 k-points, 7×7×7 k-mesh for the density and further k-points of its own for the field's response): 3.7 min on 16 vCPUs (AMD EPYC).", "r²SCAN single point with band energies, 2 runs (14 atoms, 72 k-points): 12 s (bands at 56 k-points) and 15 s (bands at 98 k-points) on 16 vCPUs (Intel Xeon).", "r²SCAN single point with band energies, 3 runs (14 atoms, 72 k-points): from 10 s (bands at 7 k-points) to 16 s (bands at 30 k-points) on 4 vCPUs (Intel Xeon), summing to 38 s.", "Together these used 69 vCPU-minutes."]}}